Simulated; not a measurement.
{"series": "Br, at the dangling bond that H168 leaves in a stack of Si₃N₄ on the polar faces of Al₀.₂₅Ga₀.₇₅N, and in stacks of the same bonding, by the channel's share of Al", "what_changes": "the channel's share of Al", "about": "These values are gathered from the members' own records, and the series may have further members that aren't given here. A pair of members is compared in the methods that have both. The methods disagree on it if two put it in opposite orders, each by more than any stated margin, and it's otherwise too close to tell if one is within that margin. Signs are counted likewise. A percentage is null where the mean size is within the margin. Agreement between methods doesn't show that they're right.", "quantities": [{"quantity": "the binding energy against the free atoms or radicals, in eV, with the Fermi level at mid-gap in the material that each member names", "methods_and_checks": [{"for": ["0%: a dangling bond on Si, backed by three N, with GaN"], "about": "Plane-wave PAW DFT, with waves that fade out about a cutoff of 510 eV and end at 561, the one k-point (¼, ¼, ¼) and 0.01 eV of Gaussian smearing. The meta-GGA r²SCAN and the screened hybrid HSE06 each relaxed all the atoms, at a fixed lattice. The learned potential PET-MAD proposed the forms. Each defect is in its lowest held charge, and a group such as OH is whole unless a note says otherwise. A layer's band edges are calculated apart, in the same functional on a k-mesh, and lined up by the potential at its inner atoms. They are the bulk material's, and lack a thin layer's confinement, though a monolayer's are those of the lone sheet. A crystal's have r²SCAN's shift from spin–orbit coupling, which nothing else has, and a glass's lie in the tails of its bands. Against 10 measured activation energies of H₂'s reaction with dangling bonds and of the H's loss, with zero-point terms, HSE06 was 0.35 eV off on average (16% of their size). That missed our marks, but beat predicting no change between like cases. The others' mean misses were: HISS 0.36 eV (17%), r²SCAN 0.39 eV (18%). At the Si and Ge of a channel, its barriers counted from H₂ in the gas were on average 0.33 eV too low (21%), and its energies to free an H atom 0.48 eV too high (18%). Some of the measured barriers count from H₂ dissolved in the oxide, which could move that first error by 0.1 eV (6%) either way. Those are all in Si, SiGe, SiC or SiO₂, and no other material's, passivant's or step's energy was checked. r²SCAN's anharmonic X–H stretches were on average 2.6% from 12 measured ones, some of them on free surfaces. That failed our check, as it did no better between like cases than predicting no change. Against 10 measured levels of dangling bonds at Si and SiC under SiO₂, HSE06 was 0.58 eV off on average (28% of the gap). That failed our check, as it did no better between like cases than predicting no change. On Si its +1/0 levels were on average 0.31 eV too low (28%), and its 0/−1 levels 0.13 eV too high (12%). On SiC those of a C adatom over a second-layer C, which may not be the measured centre, were 2.01 eV too high (62%). On the hollow site, which was tried afterwards, its +1/0 level was 0.43 eV too low (13%), and its 0/−1 level 0.92 eV too high (28%). Against 46 measured levels of main-group defects in bulk crystals, placed in the middle of such stacks' channels, HSE06 gave a value for 43, and was 0.13 eV off on average (7% of the gap). That missed our marks, but beat predicting no change between like cases. Against 24 measured levels of transition metals placed likewise, HSE06 was 0.18 eV off on average (13% of the gap). That passed our check. Against 9 measured levels in insulators, which are less surely assigned, HSE06 gave a value for 7, and was 0.54 eV off on average (8% of the insulator's calculated gap), mostly too low. That missed our marks, but beat predicting no change between like cases. Against 36 measured valence offsets at insulators, HSE06 was 0.73 eV off on average (36% of their size), mostly too low. That missed our marks, but beat predicting no change between like cases. HSE06's isotropic hyperfine couplings were a median of 22% from 9 measured ones. That missed our marks, but beat predicting no change between like cases. For Si₃N₄ on the polar faces of GaN, the HSE06 barrier for holes from amorphous Si₃N₄ into GaN, at its (0001) face, is 0.10 eV (23%) over the median of 4 laboratories' measurements, which span 1.6 eV. For Si₃N₄ on the polar faces of GaN, the HSE06 barrier for holes from GaN into amorphous Si₃N₄, at its (000-1) face, is 0.51 eV (11% of the latter layer's calculated gap) under the median of 2 laboratories' measurements. At the nitride's K centre (a dangling bond on Si with three N behind it), HSE06 had the neutral's spin on that Si, as measured, at 6 of 6 sites, and the measured negative U at 2 of 6 sites (with no value at 1). The mean of its two levels was 1.22 eV too low (27% of the gap). This is no independent check. "}, {"for": ["25%: a dangling bond on Si, backed by three N, with Al₀.₂₅Ga₀.₇₅N"], "about": "Plane-wave PAW DFT, with waves that fade out about a cutoff of 510 eV and end at 561, the one k-point (¼, ¼, ¼) and 0.01 eV of Gaussian smearing. The meta-GGA r²SCAN and the screened hybrid HSE06 each relaxed all the atoms, at a fixed lattice. The learned potential PET-MAD proposed the forms. Each defect is in its lowest held charge, and a group such as OH is whole unless a note says otherwise. A layer's band edges are calculated apart, in the same functional on a k-mesh, and lined up by the potential at its inner atoms. They are the bulk material's, and lack a thin layer's confinement, though a monolayer's are those of the lone sheet. A crystal's have r²SCAN's shift from spin–orbit coupling, which nothing else has, and a glass's lie in the tails of its bands. Against 10 measured activation energies of H₂'s reaction with dangling bonds and of the H's loss, with zero-point terms, HSE06 was 0.35 eV off on average (16% of their size). That missed our marks, but beat predicting no change between like cases. The others' mean misses were: HISS 0.36 eV (17%), r²SCAN 0.39 eV (18%). At the Si and Ge of a channel, its barriers counted from H₂ in the gas were on average 0.33 eV too low (21%), and its energies to free an H atom 0.48 eV too high (18%). Some of the measured barriers count from H₂ dissolved in the oxide, which could move that first error by 0.1 eV (6%) either way. Those are all in Si, SiGe, SiC or SiO₂, and no other material's, passivant's or step's energy was checked. r²SCAN's anharmonic X–H stretches were on average 2.6% from 12 measured ones, some of them on free surfaces. That failed our check, as it did no better between like cases than predicting no change. Against 10 measured levels of dangling bonds at Si and SiC under SiO₂, HSE06 was 0.58 eV off on average (28% of the gap). That failed our check, as it did no better between like cases than predicting no change. On Si its +1/0 levels were on average 0.31 eV too low (28%), and its 0/−1 levels 0.13 eV too high (12%). On SiC those of a C adatom over a second-layer C, which may not be the measured centre, were 2.01 eV too high (62%). On the hollow site, which was tried afterwards, its +1/0 level was 0.43 eV too low (13%), and its 0/−1 level 0.92 eV too high (28%). Against 46 measured levels of main-group defects in bulk crystals, placed in the middle of such stacks' channels, HSE06 gave a value for 43, and was 0.13 eV off on average (7% of the gap). That missed our marks, but beat predicting no change between like cases. Against 24 measured levels of transition metals placed likewise, HSE06 was 0.18 eV off on average (13% of the gap). That passed our check. Against 9 measured levels in insulators, which are less surely assigned, HSE06 gave a value for 7, and was 0.54 eV off on average (8% of the insulator's calculated gap), mostly too low. That missed our marks, but beat predicting no change between like cases. Against 36 measured valence offsets at insulators, HSE06 was 0.73 eV off on average (36% of their size), mostly too low. That missed our marks, but beat predicting no change between like cases. HSE06's isotropic hyperfine couplings were a median of 22% from 9 measured ones. That missed our marks, but beat predicting no change between like cases. For Si₃N₄ on the polar faces of Al₀.₂₅Ga₀.₇₅N, the HSE06 barrier for holes from Al₀.₂₅Ga₀.₇₅N into amorphous Si₃N₄, at its (0001) face, is 0.83 eV (19% of the latter layer's calculated gap) under one laboratory's measurement. For Si₃N₄ on the polar faces of Al₀.₂₅Ga₀.₇₅N, the HSE06 barrier for electrons from Al₀.₂₅Ga₀.₇₅N into amorphous Si₃N₄, at its (0001) face, is 0.70 eV (94%) over one laboratory's measurement. At the nitride's K centre (a dangling bond on Si with three N behind it), HSE06 had the neutral's spin on that Si, as measured, at 6 of 6 sites, and the measured negative U at 2 of 6 sites (with no value at 1). The mean of its two levels was 1.22 eV too low (27% of the gap). This is no independent check. "}], "members": [{"member": "0%: a dangling bond on Si, backed by three N, with GaN", "note": "At mid-gap HSE06 has the charge +1 when bare, and +1 with the passivant. The stack was built round an H atom at this site, so a larger passivant may have less room than one that was there as the insulator grew. In HSE06's charge +2 the passivant has left the defect's own atoms, and bonds to N11. With the passivant: In HSE06's charge +2 every held start rebonded, so that the defect left the site at which it was made, or spread into the glass. A level to a charge that stayed includes that rearrangement, which needn't be undone when the carrier returns. With the passivant: In r²SCAN charge +2 is the lowest in part of the gap, by its relaxation alone, once the defect has moved to a site nearby, which isn't counted here. With the passivant: In HSE06's charge +2 the defect's rebonding has left Si205 short of a bond, about 6 Å away and 5.5 Å into the amorphous Si₃N₄ from interface 1, the Ga face, (0001), of GaN under Si₃N₄. A carrier on such an atom counts as staying at the defect, but the place given and the model of the images don't follow it there. With the passivant: In HSE06's charge +2, +1 and 0 one of the stack's own H atoms has left its bond (N11–H163), which makes another defect. Its energy and levels include that reaction.", "HSE06": 1.24, "HISS": 1.71, "r²SCAN": 1.6}, {"member": "25%: a dangling bond on Si, backed by three N, with Al₀.₂₅Ga₀.₇₅N", "note": "At mid-gap HSE06 has the charge +1 when bare, and 0 with the passivant. The stack was built round an H atom at this site, so a larger passivant may have less room than one that was there as the insulator grew.", "HSE06": 1.13, "HISS": 1.4, "r²SCAN": 1.51}], "agreement": {"margin": 0.05, "all methods": {"on_each_member's_sign": {"agree": 2, "disagree": 0}, "on_each_pair's_order": {"agree": 1, "disagree": 0}}, "HISS against HSE06": {"on_each_member's_sign": {"agree": 2, "disagree": 0}, "on_each_pair's_order": {"agree": 1, "disagree": 0}, "mean_difference": 0.37, "mean_absolute_difference_as_percent_of_the_mean_size": 31.2, "mean_absolute_difference_in_changes_between_members_as_percent_of_their_mean_size": 181.8}, "r²SCAN against HSE06": {"on_each_member's_sign": {"agree": 2, "disagree": 0}, "on_each_pair's_order": {"agree": 1, "disagree": 0}, "mean_difference": 0.37, "mean_absolute_difference_as_percent_of_the_mean_size": 31.2, "mean_absolute_difference_in_changes_between_members_as_percent_of_their_mean_size": 18.2}}}, {"quantity": "the energy that passivation takes up, in eV, with atoms exchanged with their elements and the Fermi level at mid-gap in the material that each member names", "methods_and_checks": [{"for": ["0%: a dangling bond on Si, backed by three N, with GaN"], "about": "Plane-wave PAW DFT, with waves that fade out about a cutoff of 510 eV and end at 561, the one k-point (¼, ¼, ¼) and 0.01 eV of Gaussian smearing. The meta-GGA r²SCAN and the screened hybrid HSE06 each relaxed all the atoms, at a fixed lattice. The learned potential PET-MAD proposed the forms. Each defect is in its lowest held charge, and a group such as OH is whole unless a note says otherwise. A layer's band edges are calculated apart, in the same functional on a k-mesh, and lined up by the potential at its inner atoms. They are the bulk material's, and lack a thin layer's confinement, though a monolayer's are those of the lone sheet. A crystal's have r²SCAN's shift from spin–orbit coupling, which nothing else has, and a glass's lie in the tails of its bands. Against 10 measured activation energies of H₂'s reaction with dangling bonds and of the H's loss, with zero-point terms, HSE06 was 0.35 eV off on average (16% of their size). That missed our marks, but beat predicting no change between like cases. The others' mean misses were: HISS 0.36 eV (17%), r²SCAN 0.39 eV (18%). At the Si and Ge of a channel, its barriers counted from H₂ in the gas were on average 0.33 eV too low (21%), and its energies to free an H atom 0.48 eV too high (18%). Some of the measured barriers count from H₂ dissolved in the oxide, which could move that first error by 0.1 eV (6%) either way. Those are all in Si, SiGe, SiC or SiO₂, and no other material's, passivant's or step's energy was checked. r²SCAN's anharmonic X–H stretches were on average 2.6% from 12 measured ones, some of them on free surfaces. That failed our check, as it did no better between like cases than predicting no change. Against 10 measured levels of dangling bonds at Si and SiC under SiO₂, HSE06 was 0.58 eV off on average (28% of the gap). That failed our check, as it did no better between like cases than predicting no change. On Si its +1/0 levels were on average 0.31 eV too low (28%), and its 0/−1 levels 0.13 eV too high (12%). On SiC those of a C adatom over a second-layer C, which may not be the measured centre, were 2.01 eV too high (62%). On the hollow site, which was tried afterwards, its +1/0 level was 0.43 eV too low (13%), and its 0/−1 level 0.92 eV too high (28%). Against 46 measured levels of main-group defects in bulk crystals, placed in the middle of such stacks' channels, HSE06 gave a value for 43, and was 0.13 eV off on average (7% of the gap). That missed our marks, but beat predicting no change between like cases. Against 24 measured levels of transition metals placed likewise, HSE06 was 0.18 eV off on average (13% of the gap). That passed our check. Against 9 measured levels in insulators, which are less surely assigned, HSE06 gave a value for 7, and was 0.54 eV off on average (8% of the insulator's calculated gap), mostly too low. That missed our marks, but beat predicting no change between like cases. Against 36 measured valence offsets at insulators, HSE06 was 0.73 eV off on average (36% of their size), mostly too low. That missed our marks, but beat predicting no change between like cases. HSE06's isotropic hyperfine couplings were a median of 22% from 9 measured ones. That missed our marks, but beat predicting no change between like cases. For Si₃N₄ on the polar faces of GaN, the HSE06 barrier for holes from amorphous Si₃N₄ into GaN, at its (0001) face, is 0.10 eV (23%) over the median of 4 laboratories' measurements, which span 1.6 eV. For Si₃N₄ on the polar faces of GaN, the HSE06 barrier for holes from GaN into amorphous Si₃N₄, at its (000-1) face, is 0.51 eV (11% of the latter layer's calculated gap) under the median of 2 laboratories' measurements. At the nitride's K centre (a dangling bond on Si with three N behind it), HSE06 had the neutral's spin on that Si, as measured, at 6 of 6 sites, and the measured negative U at 2 of 6 sites (with no value at 1). The mean of its two levels was 1.22 eV too low (27% of the gap). This is no independent check. "}, {"for": ["25%: a dangling bond on Si, backed by three N, with Al₀.₂₅Ga₀.₇₅N"], "about": "Plane-wave PAW DFT, with waves that fade out about a cutoff of 510 eV and end at 561, the one k-point (¼, ¼, ¼) and 0.01 eV of Gaussian smearing. The meta-GGA r²SCAN and the screened hybrid HSE06 each relaxed all the atoms, at a fixed lattice. The learned potential PET-MAD proposed the forms. Each defect is in its lowest held charge, and a group such as OH is whole unless a note says otherwise. A layer's band edges are calculated apart, in the same functional on a k-mesh, and lined up by the potential at its inner atoms. They are the bulk material's, and lack a thin layer's confinement, though a monolayer's are those of the lone sheet. A crystal's have r²SCAN's shift from spin–orbit coupling, which nothing else has, and a glass's lie in the tails of its bands. Against 10 measured activation energies of H₂'s reaction with dangling bonds and of the H's loss, with zero-point terms, HSE06 was 0.35 eV off on average (16% of their size). That missed our marks, but beat predicting no change between like cases. The others' mean misses were: HISS 0.36 eV (17%), r²SCAN 0.39 eV (18%). At the Si and Ge of a channel, its barriers counted from H₂ in the gas were on average 0.33 eV too low (21%), and its energies to free an H atom 0.48 eV too high (18%). Some of the measured barriers count from H₂ dissolved in the oxide, which could move that first error by 0.1 eV (6%) either way. Those are all in Si, SiGe, SiC or SiO₂, and no other material's, passivant's or step's energy was checked. r²SCAN's anharmonic X–H stretches were on average 2.6% from 12 measured ones, some of them on free surfaces. That failed our check, as it did no better between like cases than predicting no change. Against 10 measured levels of dangling bonds at Si and SiC under SiO₂, HSE06 was 0.58 eV off on average (28% of the gap). That failed our check, as it did no better between like cases than predicting no change. On Si its +1/0 levels were on average 0.31 eV too low (28%), and its 0/−1 levels 0.13 eV too high (12%). On SiC those of a C adatom over a second-layer C, which may not be the measured centre, were 2.01 eV too high (62%). On the hollow site, which was tried afterwards, its +1/0 level was 0.43 eV too low (13%), and its 0/−1 level 0.92 eV too high (28%). Against 46 measured levels of main-group defects in bulk crystals, placed in the middle of such stacks' channels, HSE06 gave a value for 43, and was 0.13 eV off on average (7% of the gap). That missed our marks, but beat predicting no change between like cases. Against 24 measured levels of transition metals placed likewise, HSE06 was 0.18 eV off on average (13% of the gap). That passed our check. Against 9 measured levels in insulators, which are less surely assigned, HSE06 gave a value for 7, and was 0.54 eV off on average (8% of the insulator's calculated gap), mostly too low. That missed our marks, but beat predicting no change between like cases. Against 36 measured valence offsets at insulators, HSE06 was 0.73 eV off on average (36% of their size), mostly too low. That missed our marks, but beat predicting no change between like cases. HSE06's isotropic hyperfine couplings were a median of 22% from 9 measured ones. That missed our marks, but beat predicting no change between like cases. For Si₃N₄ on the polar faces of Al₀.₂₅Ga₀.₇₅N, the HSE06 barrier for holes from Al₀.₂₅Ga₀.₇₅N into amorphous Si₃N₄, at its (0001) face, is 0.83 eV (19% of the latter layer's calculated gap) under one laboratory's measurement. For Si₃N₄ on the polar faces of Al₀.₂₅Ga₀.₇₅N, the HSE06 barrier for electrons from Al₀.₂₅Ga₀.₇₅N into amorphous Si₃N₄, at its (0001) face, is 0.70 eV (94%) over one laboratory's measurement. At the nitride's K centre (a dangling bond on Si with three N behind it), HSE06 had the neutral's spin on that Si, as measured, at 6 of 6 sites, and the measured negative U at 2 of 6 sites (with no value at 1). The mean of its two levels was 1.22 eV too low (27% of the gap). This is no independent check. "}], "members": [{"member": "0%: a dangling bond on Si, backed by three N, with GaN", "note": "At mid-gap HSE06 has the charge +1 when bare, and +1 with the passivant. The stack was built round an H atom at this site, so a larger passivant may have less room than one that was there as the insulator grew. In HSE06's charge +2 the passivant has left the defect's own atoms, and bonds to N11. With the passivant: In HSE06's charge +2 every held start rebonded, so that the defect left the site at which it was made, or spread into the glass. A level to a charge that stayed includes that rearrangement, which needn't be undone when the carrier returns. With the passivant: In r²SCAN charge +2 is the lowest in part of the gap, by its relaxation alone, once the defect has moved to a site nearby, which isn't counted here. With the passivant: In HSE06's charge +2 the defect's rebonding has left Si205 short of a bond, about 6 Å away and 5.5 Å into the amorphous Si₃N₄ from interface 1, the Ga face, (0001), of GaN under Si₃N₄. A carrier on such an atom counts as staying at the defect, but the place given and the model of the images don't follow it there. With the passivant: In HSE06's charge +2, +1 and 0 one of the stack's own H atoms has left its bond (N11–H163), which makes another defect. Its energy and levels include that reaction.", "HSE06": -0.1, "HISS": -0.65, "r²SCAN": -0.45}, {"member": "25%: a dangling bond on Si, backed by three N, with Al₀.₂₅Ga₀.₇₅N", "note": "At mid-gap HSE06 has the charge +1 when bare, and 0 with the passivant. The stack was built round an H atom at this site, so a larger passivant may have less room than one that was there as the insulator grew.", "HSE06": 0.01, "HISS": -0.34, "r²SCAN": -0.36}], "agreement": {"margin": 0.05, "all methods": {"on_each_member's_sign": {"agree": 1, "disagree": 0, "too_close_to_tell": 1}, "on_each_pair's_order": {"agree": 1, "disagree": 0}}, "HISS against HSE06": {"on_each_member's_sign": {"agree": 1, "disagree": 0, "too_close_to_tell": 1}, "on_each_pair's_order": {"agree": 1, "disagree": 0}, "mean_difference": -0.45, "mean_absolute_difference_as_percent_of_the_mean_size": 818.2, "mean_absolute_difference_in_changes_between_members_as_percent_of_their_mean_size": 181.8}, "r²SCAN against HSE06": {"on_each_member's_sign": {"agree": 1, "disagree": 0, "too_close_to_tell": 1}, "on_each_pair's_order": {"agree": 1, "disagree": 0}, "mean_difference": -0.36, "mean_absolute_difference_as_percent_of_the_mean_size": 654.5, "mean_absolute_difference_in_changes_between_members_as_percent_of_their_mean_size": 18.2}}}]}